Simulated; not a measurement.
{"formula": "Ti10Sn3Sb3", "space_group": "P-62m", "property": "orbital make-up of the electronic states", "method": {"name": "r²SCAN, with Löwdin's projections of the states", "program": "our DFT code", "known_error": "In our tests on 61 crystals, our DFT code and VASP agreed within 0.05 eV on a centre and 1 point on a share nine times in ten, but another choice of orbitals often changes a share by 10 to 60% of itself, and typically moves a centre by 0.1 eV, or by 0.3 for an early metal's d and 0.7 for a metal's p."}, "notes": ["Our DFT code projects the states on free atoms' orbitals, made orthogonal by Löwdin's method, and our own script averages over energy, so counts and shares are approximate.", "A shell's centre is the mean energy of the middle 80% of its filled states, over all its element's atoms, and its marks are the means around their 10% and 90% points. Its count includes its share of the bonds, so a formally empty shell has one too.", "Energies are from the Fermi level, and states are counted down to −17 eV. A shell may have gaps between its marks, so its centre is a mean and needn't be a level. Weight in a distant band can pull a mark far out, and the centre too.", "Densities of states are of both spins, and are converged to about 5%, except beside narrow peaks and in dips. Those at the Fermi level are averaged over about 0.1 eV, so beside a steep edge they take in its tail.", "The rest of the states lies in shells that aren't named, such as most elements' outer s, or in no orbital, as between the atoms. Most metals' empty p shells aren't projected on, so their neighbours' counts and shares take in part of that weight.", "These states are calculated without spin–orbit coupling, which would split Sb 5p and Sn 5p.", "The remaining notes are on the crystal's structure and ground state.", "r²SCAN can give a metal moments that are too large, or that the real one lacks, and can choose the wrong order."], "structure": {"cell": {"a": 8.043, "c": 5.4}, "sites": [["Ti", "3f", 0.2577, 0, 0], ["Ti", "3g", 0.7787, 0, 0.5], ["Ti", "4h", "1/3", "2/3", 0.2475], ["Sn", "3f", 0.6169, 0, 0], ["Sb", "3g", 0.3976, 0, 0.5]], "relaxed_in": "r²SCAN", "starting_structure": "a calculated one, made by putting other elements into a structure from the Materials Project or the Crystallography Open Database and relaxing it with the learned potential PET-OMat"}, "values": {"filled_shells": {"Ti 3d": {"electrons_per_atom": 3.0, "centre_eV": -1.49, "lower_mark_eV": -4.5, "upper_mark_eV": -0.3}, "Sn 5s": {"electrons_per_atom": 1.4, "centre_eV": -8.15, "lower_mark_eV": -9.7, "upper_mark_eV": -4.9}, "Sn 5p": {"electrons_per_atom": 3.2, "centre_eV": -3.09, "lower_mark_eV": -5.8, "upper_mark_eV": -1.6}, "Sb 5s": {"electrons_per_atom": 1.5, "centre_eV": -10.54, "lower_mark_eV": -11.4, "upper_mark_eV": -6.7}, "Sb 5p": {"electrons_per_atom": 3.7, "centre_eV": -3.96, "lower_mark_eV": -6.1, "upper_mark_eV": -2.0}}, "states_at_the_fermi_level_per_eV_per_atom": 0.53, "mean_states_per_eV_per_atom_in_ranges_from_the_fermi_level": {"−1.5 to 0 eV": 0.83, "−0.3 to 0 eV": 0.68, "0 to 0.3 eV": 0.84, "0 to 1.5 eV": 1.11}, "shares_at_the_fermi_level_percent": {"Ti 3d": 91, "Sn 5p": 2, "Sb 5p": 1, "the rest": 6}, "states_at_the_fermi_level_per_eV_per_atom_of_its_element": {"Ti 3d": 0.77, "Sn 5s": 0.004, "Sn 5p": 0.05, "Sb 5s": 0.004, "Sb 5p": 0.037}}, "ground_state": {"method": "r²SCAN", "program": "our DFT code", "energy_above_hull_meV_per_atom": 18, "magnetic_order": "ferromagnetic"}, "notes_on_the_results": {"notes": ["Within 1.5 eV of the Fermi level the density of states, per eV and atom and averaged over about 0.1 eV, is highest (1.65) at +1.35 eV. Within 1.5 eV of the Fermi level it is lowest (0.52) at −0.05 eV."]}, "run_times": {"this_property": ["Our DFT code, r²SCAN single point with density of states (16 atoms, 175 k-points, 1,200-point k-mesh for the density of states, spin-polarised): 2.1 min on 16 vCPUs (AMD EPYC)."]}}